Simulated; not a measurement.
{"formula": "PdRuCl6", "space_group": "C2/m", "property": "refractive index and optical absorption", "method": {"name": "r²SCAN+rVV10 by independent particles, moved to HSE06's gap, without excitons, local fields, phonons or spin–orbit coupling", "program": "dft", "known_error": "We have no test on magnets, and in our tests on 54 other crystals with direct gaps over 1.2 eV, it missed the refractive index measured below the gap by 3% on average."}, "notes": ["The onsets share the error of HSE06's gap. In our one test on a magnet of a 4d or 5d metal HSE06's gap was about 2 eV wider than the measured one, and in 44 magnetic insulators of 3d metals it missed by 0.7 eV on average.", "The remaining notes are on the crystal's structure and ground state.", "Without a U, the gap in r²SCAN+rVV10 of a compound with moments on an open d shell can be several times too narrow.", "r²SCAN+rVV10 can choose the wrong magnetic order, or give one to a crystal that really has none."], "caution": "Some of these results are doubtful; see the notes after them.", "values": {"refractive_index_at_long_wavelengths": 2.36, "electronic_permittivity": 5.55, "refractive_index_at_589_nm": 2.71, "refractive_index_at_589_nm_by_polarisation": {"at 5° from b": 2.5, "at 3° from c": 2.65, "nearly perpendicular to the bc plane": 2.97}, "birefringence_at_long_wavelengths": 0.343, "birefringence_at_589_nm": 0.478, "abbe_number": null, "onset_of_direct_absorption_at_1_per_μm_eV": 1.99, "onset_above_band_gap_eV": 0.14, "onset_of_direct_absorption_at_10_per_μm_eV": 2.47, "direct_absorption_at_589_nm_per_μm": 2.7, "efficiency_of_an_ideal_solar_cell_0.5_μm_thick_by_direct_absorption_percent": 20.2}, "structure": {"cell": {"a": 6.339, "b": 10.178, "c": 6.875, "beta": 122.52}, "sites": [["Pd", "2a", 0, 0, 0], ["Ru", "2c", 0, 0, 0.5], ["Cl", "4i", 0.423, 0, 0.7126], ["Cl", "8j", 0.0032, 0.157, 0.2452]], "relaxed_in": "r²SCAN+rVV10", "starting_structure": "a calculated one from the Alexandria database"}, "ground_state": {"method": "r²SCAN+rVV10", "program": "dft", "energy_above_hull_meV_per_atom": 18, "magnetic_order": "antiferromagnetic"}, "notes_on_the_results": {"notes": ["Every transition is moved up by 1.19 eV, which makes the least direct gap 1.98 eV, as in HSE06. The band gap in HSE06 is 1.85 eV, and without phonons nothing is absorbed between the two.", "The transition across r²SCAN+rVV10's least direct gap is weak: its Kane energy 2|p|²/m is 0.01 eV, as a mean over polarisations. The first transition at that point whose mean Kane energy is 1 eV or more lies 1.65 eV higher.", "The polarisations' onsets lie close together: their spread, from where one reaches 1 per μm to where all do, is 0.06 eV.", "Up to 9 eV, the mean ε₂, smoothed by 0.1 eV, has peaks of 4.2 at 2.7 eV, 6.6 at 3.6 eV, 5.6 at 5.2 eV and 3.8 at 6.7 eV.", "Light of 589 nm lies above the direct gap, so the index there is the real part of a complex one, which we haven't tested and which can change fast with the wavelength. The mean index rises by 0.3018 from 656 to 486 nm, for an Abbe number of 5.7, which doesn't count, since the crystal absorbs at or near those wavelengths.", "Sunlight (AM1.5G) offers 18.2 mA/cm² above the band gap of 1.85 eV, of which a film 500 nm thick on a mirror, with no reflection at its front, absorbs 14.2 by direct transitions. With only the radiative loss of a perfect absorber with that gap, a film's efficiency would be 20.2%. That is as uncertain as the absorption near the edge.", "The shift exceeds the gap that it corrects, so the strength of the absorption near the edge is uncertain. Where that absorption is strong, the index is uncertain too, even at long wavelengths. In a magnet one shift for all transitions is crude, and those within an ion's own shell, which colour many such crystals, are missing. Its magnetic order, with its orbitals, has less symmetry than the given structure, and so adds to any difference between polarisations. Domains, or warmth, would average that part out. Local fields would lower the index and the absorption most for light polarised perpendicular to its chains.", "The remaining notes are on the crystal's structure and ground state.", "The ground state leaves out spin–orbit coupling, which is strong on Ru, and can change or remove the moments, and with them the order and any gap."]}, "run_times": {"this_property": ["HSE06 single point with band energies (16 atoms, 18 k-points, bands at 10 k-points, spin-polarised): 29 s on 16 vCPUs (AMD EPYC).", "r²SCAN+rVV10 single point with independent-particle optics (16 atoms, 108 k-points, 166 bands, k·p interpolation between the k-points, spin-polarised): 2.0 min on 16 vCPUs (Intel Xeon).", "r²SCAN+rVV10 single point with independent-particle optics (16 atoms, 108 k-points, 1 k-point for the optics, 44 empty bands, spin-polarised): 57 s on 16 vCPUs (Intel Xeon).", "Together these used 55 vCPU-minutes."]}}